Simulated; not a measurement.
{"material": "amorphous HfO₂ on InGaP₂", "family": "amorphous insulators on silicon, germanium and other cubic channels", "design": {"channel": "InGaP2", "host": "Hf", "guest": "Hf", "share": 0.3, "nitrogen": 0}, "what": "band alignment of amorphous HfO₂ and InGaP₂(001), as the mean of 10 stacks", "method": "A stack is periodic, with two abrupt interfaces on InGaP₂(001), and has no native oxide, interlayer, hydrogen or fixed charge. Both of the channel's faces end in Ga and In. The insulator has just enough extra anions to take the electrons of the faces' cut bonds. The channel is an unstrained, ordered cell of eight atoms, and not a random alloy. The insulator was melted and quenched between the faces by the learned potential PET-MAD, with every mass set to 25 u, under restraints that keep the channel whole, its back bonds free of anions, the anions apart and the film unpolarised. Then r²SCAN relaxed it for up to about eight steps at one k-point, with the channel's inner planes held, and lined up the two sides by the potentials at their atoms. The insulator's edges are medians over 6 cells of the glass alone, which PET-MAD quenched and r²SCAN relaxed. They are from PBE0 with 1/ε∞ of exact exchange, in one snapshot of PET-MAD's zero-point and 300 K vibrations. The channel's edges are HSE06's at r²SCAN's lattice, with the valence edge raised as spin–orbit coupling raises r²SCAN's. The code is our DFT code, but for the channel's lattice and spin–orbit shift and the glass's ε∞, which are VASP's. The optical permittivity is from r²SCAN in VASP.", "check_against_measurements": {"summary": "This method failed its check, against internal photoemission from one group on 12 channels and photoemission from seven groups on silicon. Between channels, a change in the insulator's conduction edge over the channel's valence edge was 0.68 eV off (root mean square), where 0.5 was allowed and predicting no change gives 0.70. A change of insulator was 0.69 eV off for electrons, against 0.64, and 0.87 for holes, against 0.92. Without silica, both were about twice as far off as predicting no change. Against internal photoemission, the conduction edges of insulators other than silica lay 0.5 eV too low on silicon, on average, and 0.5 eV too high on germanium. Barriers for holes were 0.7 eV too high on average, and Al₂O₃'s and HfO₂'s on silicon 0.9 to 2.3 eV too high. Nine of the alloy channels weren't compared, SiGe among them. The channel's gap, which the barrier for electrons subtracts, is unchecked, as are the density, the permittivity and the bonds.", "properties": {}}, "caveats": ["The potential feels no long-range field, and it sets where the ions near the interface end up, and so the interface's dipole. Melting eight pairs again in r²SCAN moved their mean barriers by up to 0.7 eV, and the standard errors leave that out.", "A stack has a gap if r²SCAN gives it over 0.3 eV at its one k-point. The others are averaged in, and the mean is unsound if they are the majority.", "By our own rule, a cell is partly crystallised if its cations' strongest Bragg peak is over half a perfect crystal's. Glassy ones have 0.15 to 0.4 of it, and some lie between.", "The hybrid's gaps of these glasses can miss those of real films by about 2 eV either way. Silica's is 9.9 eV against a measured 8.9 (Afanas'ev and Stesmans, 2000)."], "percent_of_stacks_with_a_gap": 100.0, "channel_gap_ev": 1.741, "values": {"electron_barrier_ev": 2.104, "hole_barrier_ev": 2.387, "insulator_gap_ev": 6.232, "density_g_cm3": 8.912, "optical_permittivity": 4.128}, "standard_errors_of_sampling": {"electron_barrier_ev": 0.071, "hole_barrier_ev": 0.099, "insulator_gap_ev": 0.142, "density_g_cm3": 0.178, "optical_permittivity": 0.071}, "standard_deviation_between_stacks_ev": 0.131, "with_the_glass_edges_from": {"r2scan": {"electron_barrier_ev": 1.449, "hole_barrier_ev": 1.462}, "hse06": {"electron_barrier_ev": 1.854, "hole_barrier_ev": 2.166}, "dielectric_dependent_pbe0_at_rest": {"electron_barrier_ev": 2.209, "hole_barrier_ev": 2.476}}, "partly_crystallised_but_counted_with_the_rest": {"stacks": "0 of 10", "cells_of_the_glass": "0 of 6"}, "definitions": "The barrier for holes is the channel's valence edge less the insulator's, and that for electrons is the insulator's conduction edge less the channel's. By our own rule, the glass's valence edge passes over one filled level for every 20 anions, which in oxides usually puts it 0.2 to 0.7 eV under the highest, and with nitrogen can put it further. Its conduction edge passes over up to as many empty levels that are spread over fewer than ten atoms.", "run_times": ["r²SCAN and HSE06 on the channel's crystal in our DFT code (8 atoms): 85 s on 16 vCPUs (Intel Xeon).", "melt, quench and vibrations of the glass with PET-MAD, 6 runs (99 atoms): 858 to 1,550 s each on 4 vCPUs (AMD EPYC, Intel Xeon).", "r²SCAN relaxation of the glass in our DFT code, 6 runs (99 atoms): 121 to 575 s each on 16 vCPUs (AMD EPYC, Intel Xeon).", "levels of the glass in our DFT code, once with HSE06 and twice with dielectric-dependent PBE0, 6 runs (99 atoms): 457 to 883 s each on 16 vCPUs (AMD EPYC, Intel Xeon).", "melt and quench of the insulator on the channel with PET-MAD, 10 runs (226 atoms): 941 to 1,281 s each on 16 vCPUs (AMD EPYC).", "r²SCAN relaxation of the stack in our DFT code, 10 runs (226 atoms): 225 to 646 s each on 16 vCPUs (AMD EPYC, Intel Xeon)."]}